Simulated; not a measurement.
{"property": "binding of a point defect to a dislocation", "host": "SiC", "host_structure": "4H", "dislocation": "basal 90° Shockley partial", "burgers_vector": "1/3⟨1-100⟩, 1.78 Å long", "line": "⟨11-20⟩", "glide_plane": "(0001)", "core": "C core", "form": "glide set, with the single-period reconstruction, which in r²SCAN lies 0.08 eV/Å above the lowest form found", "defect": "Mg in place of Si", "series": ["Substitutes for Si, and its vacancy, at the basal 90° Shockley partial (C core; single period) in 4H-SiC, by defect", "Mg in place of Si at the dislocations of 4H-SiC, by dislocation"], "definition": "The defect's energy in the perfect crystal less that at its best place found at the core, each over the same cell without it, so that a positive value means attraction. The defect is defined by the atoms added and removed, and may take any shape. The main value has the Fermi level at the middle of each method's own gap, and on each side the charge that HSE06 makes stable there, among those found. The cores' own bands keep their filling.", "cell": "A periodic cell of 896 atoms, 12.3 Å long along the line, has two straight dislocations of opposite sign, joined by a ribbon of single Shockley stacking fault. Each lies 19 Å from the nearest other, and the cell was strained to cancel its mean stress, except along the line. The two cores are chemically unlike. One dislocation takes the defect.", "method": "Plane-wave PAW DFT in our DFT code, at 0 K, with no vibrations or spin–orbit coupling. Every run has a cutoff of 330 eV (the middle of its fade, and below the program's default for many elements) and Gaussian smearing of 0.01 eV. r²SCAN relaxed the structures, at its own lattice. The values in HSE06 and a dielectric-dependent r²SCAN hybrid (15.1% exact exchange, which is 1/ε∞ in r²SCAN) are single points on those. Each supercell's energy follows our DFT code's search for lower electronic states, magnetic ones included. The reference is a perfect supercell of 896 atoms with the same length along the line. Forces are under 0.02 eV/Å, at the k-point (¼, ¼, ¼). Charged cells have Kumagai and Oba's correction, with r²SCAN's static permittivity (a mean of 10.0), and the two cells are aligned by the potential at the atoms farthest from the cores. A charge counts only where our own test finds its carriers bound to the defect, and not spread through the cell or along a core. A carrier that only a hybrid's own relaxation would trap is missed.", "search": "At the core the learned potential PET-MAD made 56 relaxations, from unlike sites and from random leaps. At each charge of the main search another learned potential relaxed 33 starts. DFT relaxed 23 structures: the lowest of those and some sites picked for their strain or bonding, and at other charges its own lowest and some with a bond opened. The perfect crystal was searched likewise, with 12 in DFT.", "known_errors": "This kind of calculation missed its small check against measurements. In Si, r²SCAN binds neutral O 44% and neutral B 90% more strongly than measured, and neutral Au 53% more weakly, though measurements average over sites. A weaker check of sites, mostly against images of nitride alloys, passed with 9 of 10: in eight cases in GaN, AlN and diamond (four from one experiment) r²SCAN puts the solute on the observed side of the core, as its size alone would, and in GaN it picks the dislocation that gathers more Al, but not the one that gathers more Mg. Binding energies in other hosts, and the charge levels, are unchecked. In 15 repeats, a cell with 1.8 times the atoms changed r²SCAN's binding by 0.025 eV (3%) on average, and by up to 0.08 eV (20%) for a charged dopant in GaAs. In 5, a longer line changed it by 0.016 eV (1%) on average. In 29 random cases, two searches from different seeds, one twice as wide and neither with exchanges of atoms, gave main values within 0.05 eV in 25. For a vacancy and an interstitial in SiC they differed by 0.6 and 0.7 eV (19 and 66%). In 6 cases the energy at some charge differed by over 0.1 eV, so the other charges and the levels are less sure. On 67 bindings in 14 semiconductors, r²SCAN in VASP differed by 0.024 eV (2%) on average, and at most by 0.18 eV (43%), for Cu in InP. That leaves out five in which VASP ended in another spin state, and those in which it gave no value. In 58 tests of r²SCAN, PBEsol and RPBE on small cells, these settings gave forces within 0.5% of those at 600 eV with the default cores.", "charge": {"at_the_core": -1, "in_the_perfect_crystal": -2}, "binding_energy_eV": {"r²SCAN": 0.93, "HSE06": 1.02, "dielectric-dependent r²SCAN hybrid": 1.01}, "agreement": "All find attraction. They span 0.09 eV, or 9% of their mean size.", "by_charge": {"+2": {"r²SCAN at the core": "leaves holes in a band", "r²SCAN in the perfect crystal": "leaves holes in a band"}, "+1": {"r²SCAN at the core": "leaves holes in a band", "r²SCAN in the perfect crystal": "4 C at 2.11–2.14 Å, 3.0 μB"}, "0": {"r²SCAN at the core": "5 C at 2.09–2.61 Å, 2.0 μB", "r²SCAN in the perfect crystal": "4 C at 2.06–2.14 Å, 2.0 μB", "binding_eV": {"r²SCAN": 1.95, "HSE06": 2.13}}, "−1": {"r²SCAN at the core": "5 C at 2.10–2.60 Å, 1.0 μB", "r²SCAN in the perfect crystal": "4 C at 2.07–2.16 Å, 1.0 μB", "binding_eV": {"r²SCAN": 1.35, "HSE06": 1.44}}, "−2": {"r²SCAN at the core": "4 C at 2.11–2.16 Å, 0.0 μB", "r²SCAN in the perfect crystal": "4 C at 2.08–2.10 Å, 0.0 μB", "binding_eV": {"r²SCAN": 0.99, "HSE06": 0.98}}}, "charge_levels": {"about": "Transitions between the charges that count, in eV above the perfect crystal's valence edge, so with no shallow, hydrogen-like ones. HSE06 has only the charges that r²SCAN makes stable in or near its gap, at the core or in the crystal. The core's are given only within the window in which the clean core stays neutral, as judged by the clean array's bands and by opening a bond to trap two carriers.", "r²SCAN": {"crystal's_gap": 2.61, "in_the_perfect_crystal": {"+1/0": 0.06, "0/−1": 0.43, "−1/−2": 0.89}, "window": [0.51, 2.07], "at_the_core": {"0/−1": 1.03, "−1/−2": 1.24}, "binding_eV_with_the_Fermi_level_at_the_window's_ends": [1.87, 0.99]}, "HSE06": {"crystal's_gap": 3.14, "in_the_perfect_crystal": {"+1/0": 0.32, "0/−1": 0.68, "−1/−2": 1.15}, "window": [0.51, 2.61], "at_the_core": {"0/−1": 1.37, "−1/−2": 1.61}, "binding_eV_with_the_Fermi_level_at_the_window's_ends": [2.13, 0.98]}}, "by_place": {"about": "r²SCAN's binding at each unlike place that it relaxed, with the charge 0 there and in the perfect crystal. It leaves out 4 where the defect didn't hold that charge or the other dislocation changed, which may be lower. The crystal has hexagonal and cubic sites, and the reference is the lower, so a place of the other sort includes their difference.", "columns": ["x from the core's middle (Å)", "y", "the clean site's volume (% over the crystal's)", "nearest atoms", "binding (eV)"], "rows": [[-1.7, 0.7, 2.1, "5 C at 2.09–2.61 Å", 1.95], [1.6, 0.7, 2.7, "5 C at 2.09–2.60 Å", 1.87], [1.2, -1.9, -5.9, "4 C at 2.02–2.18 Å", 0.22]]}, "structures_in_r²SCAN": {"about": "Of the main states. Atoms are given in Å from the guest, with z along the line, and at the core y normal to (0001). The crystal's nearest neighbours are 1.89 Å apart. A Löwdin charge depends on its basis, and suits only a comparison of the two places.", "clean_core": {"period_ang": 3.08, "in_6.16_ang_of_line": {"rings_of_3_4_5_or_7_atoms": {"5": 2, "7": 6}, "atoms_without_their_four_usual_neighbours": {"C bonded to 1 C and 3 Si": 4}}, "shortest_and_longest_bonds_ang": {"Si–C": [1.82, 1.99], "C–C": [1.72, 1.72]}, "least_and_greatest_bond_angle_deg": [96, 134]}, "at_the_core": {"ang_from_the_core's_middle": 1.8, "side": "away from the extra half-plane (stretched)", "clean_site's_Voronoi_volume_percent_over_the_crystal's": 2.1, "clean_site's_neighbours": {"C": 4}, "electron's_potential_energy_at_the_clean_site_over_the_far_atoms'_eV": -0.12, "nearest_atoms": "5 C at 2.10–2.60 Å", "ang_off_its_site": 0.14, "host_atoms_that_moved_over_0.3_bonds": 0, "Lowdin_charge_e": 1.56, "moment_added_to_the_cell_muB": 1.0, "guest's_Hirshfeld_moment_muB": 0.05, "charge_correction_eV": 0.07, "atoms": ["Mg 0.00 0.00 0.00", "C 0.20 2.06 0.39", "C 0.88 -0.87 1.71", "C 0.95 -0.90 -1.73", "C -2.05 -0.67 0.32", "C 2.29 -0.84 0.90", "Si -0.71 2.54 -1.14", "Si 0.41 -2.62 -1.22", "Si 0.01 -0.05 -2.97", "Si -2.75 0.02 -1.21", "Si -0.06 -0.02 3.20", "Si 2.00 2.49 0.52", "Si 3.15 -0.06 -0.77", "C -0.49 -3.20 0.36", "Si -0.73 2.56 1.89", "C 0.17 1.87 -2.72", "Si 0.37 -2.68 1.92", "Si -2.78 0.03 1.83", "Si -2.20 -2.50 0.37"]}, "in_the_perfect_crystal": {"nearest_atoms": "4 C at 2.08–2.10 Å", "ang_off_its_site": 0.03, "host_atoms_that_moved_over_0.3_bonds": 0, "Lowdin_charge_e": 1.58, "moment_added_to_the_cell_muB": 0.0, "charge_correction_eV": 0.28, "atoms": ["Mg 0.00 0.00 0.00", "C 0.99 -0.67 -1.70", "C 0.99 -0.67 1.70", "C -1.98 -0.67 0.00", "C 0.00 2.10 0.00", "Si -1.80 -2.47 0.00", "Si 0.90 -2.47 -1.56", "Si 0.90 -2.47 1.56", "Si 0.03 0.01 -3.07", "Si 0.03 0.01 3.07", "Si -2.68 0.01 -1.52", "Si -2.68 0.01 1.52", "Si 2.66 0.01 -1.56", "Si 2.66 0.01 1.56", "Si -0.88 2.56 -1.52", "Si -0.88 2.56 1.52", "Si 1.76 2.56 0.00", "C 0.00 -3.11 0.00"]}}, "run_times": ["r²SCAN relaxation of the host alone in the dipole's cell, with a search for lower electronic states, in our DFT code (896 atoms): 529 s on 32 vCPUs (AMD EPYC).", "a search of a defect's sites and shapes, with the learned potential PET-MAD, 2 runs (896 atoms): 252 to 270 s each on 16 vCPUs (AMD EPYC, Intel Xeon).", "r²SCAN relaxation of the defect in the dipole's cell, with a search for lower electronic states, in our DFT code, 23 runs (896 atoms): 36 to 275 s each on one H100.", "relaxations with a learned potential, and not DFT, 10 runs (896 atoms): 6 to 12 s each on one shared H100.", "HSE06 single point of the defect in the dipole's cell, with a search for lower electronic states, in our DFT code, 3 runs (896 atoms): 69 to 89 s each on one H100.", "HSE06 single point of the host alone in the dipole's cell, with a search for lower electronic states, in our DFT code (896 atoms): 61 s on one H200.", "r²SCAN relaxation of carriers that the clean core traps, in the dipole's cell, with a search for lower electronic states, in our DFT code, 2 runs (896 atoms): 3,020 to 3,118 s each on 32 vCPUs (AMD EPYC).", "dielectric-dependent r²SCAN hybrid single point of the defect in the dipole's cell, with a search for lower electronic states, in our DFT code (896 atoms): 92 s on one H100.", "dielectric-dependent r²SCAN hybrid single point of the host alone in the dipole's cell, with a search for lower electronic states, in our DFT code (896 atoms): 83 s on one H100.", "r²SCAN relaxation of the host alone in the perfect supercell, with a search for lower electronic states, in our DFT code (896 atoms): 455 s on 32 vCPUs (AMD EPYC).", "r²SCAN relaxation of the defect in the perfect supercell, with a search for lower electronic states, in our DFT code, 12 runs (896 atoms): 34 to 203 s each on one H100.", "HSE06 single point of the defect in the perfect supercell, with a search for lower electronic states, in our DFT code, 4 runs (896 atoms): 72 to 100 s each on one H100.", "HSE06 single point of the host alone in the perfect supercell, with a search for lower electronic states, in our DFT code (896 atoms): 61 s on one H200.", "dielectric-dependent r²SCAN hybrid single point of the defect in the perfect supercell, with a search for lower electronic states, in our DFT code (896 atoms): 91 s on one H100.", "dielectric-dependent r²SCAN hybrid single point of the host alone in the perfect supercell, with a search for lower electronic states, in our DFT code (896 atoms): 88 s on one H100."]}